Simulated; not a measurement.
{"formula": "NiPd", "space_group": "Pmma", "property": "orbital make-up of the electronic states", "method": {"name": "r²SCAN, with Löwdin's projections of the states", "program": "our DFT code", "known_error": "In our tests on 61 crystals, our DFT code and VASP agreed within 0.05 eV on a centre and 1 point on a share nine times in ten, but another choice of orbitals often changes a share by 10 to 60% of itself, and typically moves a centre by 0.1 eV, or by 0.3 for an early metal's d and 0.7 for a metal's p."}, "notes": ["Our DFT code projects the states on free atoms' orbitals, made orthogonal by Löwdin's method, and our own script averages over energy, so counts and shares are approximate.", "A shell's centre is the mean energy of the middle 80% of its filled states, over all its element's atoms, and its marks are the means around their 10% and 90% points. Its count includes its share of the bonds, so a formally empty shell has one too.", "Energies are from the Fermi level, and states are counted down to −12 eV. A shell may have gaps between its marks, so its centre is a mean and needn't be a level. Weight in a distant band can pull a mark far out, and the centre too.", "Densities of states are of both spins, and are converged to about 5%, except beside narrow peaks and in dips. Those at the Fermi level are averaged over about 0.1 eV, so beside a steep edge they take in its tail.", "The rest of the states lies in shells that aren't named, such as most elements' outer s, or in no orbital, as between the atoms. Most metals' empty p shells aren't projected on, so their neighbours' counts and shares take in part of that weight.", "The remaining notes are on the crystal's structure and ground state.", "r²SCAN can give a metal moments that are too large, or that the real one lacks, and can choose the wrong order."], "structure": {"cell": {"a": 12.87, "b": 2.704, "c": 4.489}, "sites": [["Ni", "2e", 0.25, 0, 0.0348], ["Ni", "4i", 0.0845, 0, 0.6893], ["Pd", "2f", 0.25, 0.5, 0.5504], ["Pd", "4j", 0.0818, 0.5, 0.1904]], "relaxed_in": "r²SCAN", "starting_structure": "a calculated one from the Alexandria database"}, "values": {"filled_shells": {"Ni 3d": {"electrons_per_atom": 8.7, "centre_eV": -2.12, "lower_mark_eV": -4.2, "upper_mark_eV": -0.7}, "Pd 4d": {"electrons_per_atom": 9.3, "centre_eV": -3.24, "lower_mark_eV": -5.2, "upper_mark_eV": -1.0}}, "states_at_the_fermi_level_per_eV_per_atom": 0.87, "mean_states_per_eV_per_atom_in_ranges_from_the_fermi_level": {"−1.5 to 0 eV": 1.68, "−0.3 to 0 eV": 0.79, "0 to 0.3 eV": 1.01, "0 to 1.5 eV": 0.61}, "shares_at_the_fermi_level_percent": {"Ni 3d": 60, "Pd 4d": 27, "the rest": 12}, "states_at_the_fermi_level_per_eV_per_atom_of_its_element": {"Ni 3d": 1.04, "Pd 4d": 0.48}}, "ground_state": {"method": "r²SCAN", "program": "our DFT code", "energy_above_hull_meV_per_atom": 44, "magnetic_order": "ferromagnetic"}, "notes_on_the_results": {"notes": ["Within 1.5 eV of the Fermi level the density of states, per eV and atom and averaged over about 0.1 eV, is highest (2.55) at −1.20 eV. Within 1.5 eV of the Fermi level it is lowest (0.25) at the upper end of that range."]}, "run_times": {"this_property": ["Our DFT code, r²SCAN single point with density of states (12 atoms, 312 k-points, 1,800-point k-mesh for the density of states, spin-polarised): 92 s on 16 vCPUs (AMD EPYC)."]}}